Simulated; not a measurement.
{"formula": "Bi2InCrO6", "space_group": "P2_1/c", "property": "effective masses", "method": {"name": "r²SCAN+U without spin–orbit coupling or phonons, as the bare bands' conductivity masses, averaged over each edge's carriers at 300 K", "program": "The DFT code and BoltzTraP2 26.3.1", "known_error": "We have no test on magnets, whose masses depend strongly on the functional and the U."}, "notes": ["A carrier's mass is the harmonic mean over directions.", "The distance to the next band is the least at one k-point, among the states within 0.1 eV of the edge.", "A density-of-states mass is that of one band with both spins which would hold as many carriers.", "Spin–orbit coupling on its heavy atoms can change the masses markedly.", "The moments are held in their order, which a real crystal may have lost at 300 K. Another order, even of nearly the same energy, can halve or double a heavy mass.", "These masses can depend strongly on the U, and with the same U two codes differed by a quarter in one of our tests. Real carriers in such a crystal may hop as small polarons, which are left out.", "The remaining notes are on the crystal's structure and ground state.", "In our tests on oxides, the gap in r²SCAN with a U missed measured ones by 0.5 eV on average, and was about as often too wide as too narrow.", "With spin–orbit coupling a gap in r²SCAN+U is usually too narrow, so it needn't be nearer the real one than the gap without.", "r²SCAN+U can choose the wrong magnetic order, or give one to a crystal that really has none."], "caution": "The crystal's structure or ground state is in some doubt; see the notes after the results.", "structure": {"cell": {"a": 5.473, "b": 5.841, "c": 9.632, "beta": 124.46}, "sites": [["Bi", "4e", 0.2348, 0.0469, 0.7448], ["In", "2a", 0, 0, 0], ["Cr", "2d", 0.5, 0, 0.5], ["O", "4e", 0.1452, 0.1785, 0.4554], ["O", "4e", 0.2692, 0.7047, 0.4443], ["O", "4e", 0.3722, 0.0371, 0.2605]], "relaxed_in": "r²SCAN+U (U = 1 eV on Cr)", "starting_structure": "a calculated one from the Alexandria database"}, "values": {"electron_mass_mₑ": 0.69, "electron_masses_by_direction_mₑ": {"at 11° from [10−1]": 1.3, "across that direction": 0.56}, "electron_density_of_states_mass_mₑ": 0.46, "effective_density_of_conduction_states_at_300_K_per_cm3": 7.9e+18, "conduction_bottom_at": "Γ", "distance_to_the_next_conduction_band_of_its_spin_eV": 1.37, "distance_to_the_conduction_bottom_of_the_other_spin_eV": 0.42, "hole_mass_mₑ": 2.5, "hole_masses_by_direction_mₑ": {"at 5° from the normal to the ab plane": 1.6, "along b": 2.9, "at 5° from a": 4.2}, "hole_density_of_states_mass_mₑ": 1.9, "effective_density_of_valence_states_at_300_K_per_cm3": 6.7e+19, "valence_top_at": "Γ", "distance_to_the_next_valence_band_of_its_spin_eV": 0.13, "distance_to_the_valence_top_of_the_other_spin_eV": 0.59}, "ground_state": {"method": "r²SCAN+U", "program": "dft", "energy_above_hull_meV_per_atom": 45, "magnetic_order": "ferromagnetic", "kind_of_order_is_decided_in_this_method": false}, "notes_on_the_results": {"notes": ["The remaining notes are on the crystal's structure and ground state.", "The magnetic order is undecided, since the lowest states are too close to rank with confidence.", "The gap depends on the order: in r²SCAN+U and on the same k-points, another state, with opposed spins and no net moment, has a gap that is 0.30 eV wider."]}, "run_times": {"this_property": ["r²SCAN+U single point with band energies, 5 runs (20 atoms, 160 k-points, spin-polarised): from 27 s (bands at 63 k-points) to 81 s (bands at 288 k-points) on 16 vCPUs (AMD EPYC), summing to 4.6 min.", "BoltzTraP2, band interpolation and Boltzmann transport (20 atoms, 7 bands, 579 irreducible k-points): 5 s on 4 vCPUs (AMD EPYC).", "Together these used 74 vCPU-minutes."]}}